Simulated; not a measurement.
{"formula": "HgInGaTe4", "space_group": "I-4", "property": "effective masses", "method": {"name": "r²SCAN+rVV10 without spin–orbit coupling or phonons, as the bare bands' conductivity masses, averaged over each edge's carriers at 300 K", "program": "The DFT code and BoltzTraP2 26.3.1", "known_error": "In our tests against HSE06 with spin–orbit coupling, r²SCAN's mean masses were 8% off for the electrons of 12 semiconductors and 13% off for the holes of nine, which were mostly too light."}, "notes": ["A carrier's mass is the harmonic mean over directions.", "The distance to the next band is the least at one k-point, among the states within 0.1 eV of the edge.", "Spin–orbit coupling on its heavy atoms can change the masses markedly.", "Spin–orbit coupling splits a degenerate valence top, and can make the holes' density-of-states mass lighter.", "The remaining notes are on the crystal's structure and ground state.", "Without spin–orbit coupling, a narrow gap in r²SCAN+rVV10 of a compound of Sb, Te, Hg or Tl can be too wide as well as too narrow.", "With spin–orbit coupling a gap in r²SCAN+rVV10 is usually too narrow, so it needn't be nearer the real one than the gap without."], "values": {"electron_mass_mₑ": 0.13, "electron_masses_by_direction_mₑ": {"in the ab plane": 0.11, "along c": 0.17}, "electron_density_of_states_mass_mₑ": 0.12, "effective_density_of_conduction_states_at_300_K_per_cm3": 1e+18, "conduction_bottom_at": "Γ", "distance_to_the_next_conduction_band_eV": 0.52, "hole_mass_mₑ": 0.48, "hole_masses_by_direction_mₑ": {"in the ab plane": 0.46, "along c": 0.53}, "hole_density_of_states_mass_mₑ": 1.1, "effective_density_of_valence_states_at_300_K_per_cm3": 3e+19, "valence_top_at": "Γ", "distance_to_the_next_valence_band_eV": 0.0}, "structure": {"cell": {"a": 6.18, "c": 12.177}, "sites": [["Hg", "2a", 0, 0, 0], ["In", "2c", 0, 0.5, 0.25], ["Ga", "2b", 0, 0, 0.5], ["Te", "8g", 0.2076, 0.2623, 0.6336]], "relaxed_in": "r²SCAN+rVV10", "starting_structure": "a calculated one from the Open Quantum Materials Database"}, "ground_state": {"method": "r²SCAN+rVV10", "program": "dft", "energy_above_hull_meV_per_atom": 0, "magnetic_order": "none"}, "notes_on_the_results": {"notes": ["Two bands meet at the valence top, to within 5 meV."]}, "run_times": {"this_property": ["r²SCAN+rVV10 single point with band energies (7 atoms, 36 k-points, bands at 39 k-points): 22 s on 4 vCPUs (AMD EPYC).", "r²SCAN+rVV10 single point with band energies, 5 runs (7 atoms, 36 k-points): from 8 s (bands at 265 k-points) to 31 s (bands at 320 k-points) on 16 vCPUs, summing to 98 s.", "BoltzTraP2, band interpolation and Boltzmann transport (7 atoms, 4 bands, 745 irreducible k-points): 22 s on 4 vCPUs (AMD EPYC).", "Together these used 29 vCPU-minutes."]}}